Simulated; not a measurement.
{"formula": "Ba3IrZn2", "space_group": "Pnma", "property": "Bader charges", "method": {"name": "r²SCAN, with Bader's analysis of the density", "program": "our DFT code", "known_error": "In our tests on over 100 crystals, our DFT code's and VASP's mean charges of an element differed by 0.01 e in the median, and by about 0.3 e at most, in perchlorates, where our DFT code's match a calculation with all the electrons."}, "notes": ["Sites are numbered by element in the order of the structure's list, and are given only where an element's atoms differ by 0.05 e or more.", "A Bader charge is not an oxidation state: in a salt it's usually smaller, and in an alloy it also counts how the atoms share the space.", "Our own script averages the atoms' charges, and gives any maximum of the density on a bond between two like atoms of a non-metal or metalloid to those atoms.", "Electrons between the atoms, as in an electride, count as an atom's unless the density has a maximum there.", "The values leave out spin–orbit coupling."], "structure": {"cell": {"a": 13.489, "b": 4.482, "c": 13.566}, "sites": [["Ba", "4c", 0.0685, 0.25, 0.1295], ["Ba", "4c", 0.214, 0.25, 0.7997], ["Ba", "4c", 0.3908, 0.25, 0.0564], ["Ir", "4c", 0.1308, 0.25, 0.3702], ["Zn", "4c", 0.2813, 0.25, 0.4843], ["Zn", "4c", 0.4501, 0.25, 0.8219]], "relaxed_in": "r²SCAN", "starting_structure": "a calculated one from the Alexandria database"}, "values": {"mean_charges_e": {"Ba": 1.03, "Ir": -1.62, "Zn": -0.73}, "charges_of_unlike_sites_e": {"Ba1": 1.02, "Ba2": 0.98, "Ba3": 1.09, "Zn1": -0.99, "Zn2": -0.48}, "mean_basin_volumes_Å3": {"Ba": 34.7, "Ir": 32.8, "Zn": 34.1}}, "ground_state": {"method": "r²SCAN", "program": "our DFT code", "energy_above_hull_meV_per_atom": 31, "magnetic_order": "none"}, "run_times": {"this_property": ["Our DFT code, r²SCAN single point with Bader charges (24 atoms, 108 k-points): 22 s on 16 vCPUs (AMD EPYC)."]}}